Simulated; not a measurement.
{"material": "amorphous Nb₇₈La₂₂ oxide", "nominal_atomic_percent": {"La": 6.71, "Nb": 23.78, "O": 69.51}, "how_its_cells_were_made": "The learned potential PET-MAD-S 1.6 cooled 6 melts of about 98 atoms (starting temperature 3300 to 3900 K) at 72 to 86 K/ps, with its pressure corrected to DFT's, to 45% of their starting temperature, and then to 300 K in a few ps. VASP, in r²SCAN+rVV10 without spin, then relaxed each glass's atoms and volume at 0 K. Springs kept the hot anions from pairing. So fast a quench leaves more disorder than a real glass has, and the composition may really crystallise or unmix.", "cell": "Number 6 of 6. One cell's values scatter about the glass's.", "atoms_in_the_cell": {"La": 7, "Nb": 23, "O": 68}, "structure": {"method": "A learned potential's quench, last relaxed in r²SCAN+rVV10 by our DFT code.", "cubic_cell_side_angstrom": 11.345, "positions_angstrom": {"La": [[10.69, 9.89, 8.25], [7.18, 2.19, 0.31], [9.76, 3.52, 5.29], [9.43, 5.62, 8.59], [7.92, 8.76, 2.76], [3.89, 0.87, 4.15], [4.59, 2.29, 7.57]], "Nb": [[4.28, 7.01, 2.48], [2.72, 10.87, 7.26], [11.09, 0.2, 4.57], [2.85, 8.22, 5.71], [10.27, 11.02, 1.44], [1.96, 7.08, 0.09], [8.95, 7.36, 5.64], [3.17, 4.52, 5.0], [7.33, 10.95, 9.18], [0.52, 3.05, 10.35], [10.13, 4.81, 1.18], [6.15, 7.95, 10.52], [2.13, 9.54, 2.95], [5.13, 10.58, 1.01], [7.63, 0.75, 6.19], [2.06, 5.31, 7.97], [6.41, 8.51, 6.93], [8.86, 2.29, 8.5], [0.81, 2.78, 2.76], [9.2, 7.99, 11.01], [4.16, 4.8, 10.57], [3.5, 1.94, 0.18], [1.53, 10.71, 10.84]], "O": [[10.46, 7.71, 9.69], [7.39, 8.66, 0.43], [8.29, 1.0, 10.07], [2.6, 3.88, 6.72], [8.64, 3.79, 1.16], [4.77, 8.75, 0.34], [3.83, 8.27, 3.83], [0.32, 3.39, 1.01], [2.81, 1.18, 6.4], [2.63, 3.7, 11.15], [1.58, 11.16, 3.93], [10.97, 10.97, 10.93], [4.23, 1.83, 9.9], [7.1, 10.34, 7.16], [9.06, 0.36, 7.75], [2.03, 8.87, 7.24], [2.78, 6.26, 6.17], [1.73, 4.12, 3.96], [10.57, 2.0, 9.62], [0.16, 10.96, 6.23], [9.22, 5.56, 6.14], [6.75, 1.27, 8.14], [7.86, 6.98, 10.02], [1.57, 1.45, 11.01], [7.37, 8.57, 5.21], [3.7, 10.47, 2.52], [4.38, 3.14, 4.99], [0.44, 5.93, 7.71], [2.47, 7.98, 1.77], [10.06, 3.47, 7.62], [5.36, 6.32, 10.32], [6.05, 7.2, 2.33], [9.78, 9.15, 1.12], [0.19, 2.12, 4.61], [4.77, 7.91, 6.47], [4.18, 4.4, 8.75], [3.49, 10.11, 5.59], [3.57, 6.06, 0.81], [4.13, 5.62, 3.7], [3.32, 11.18, 0.07], [1.1, 10.21, 1.49], [10.62, 4.27, 3.0], [11.15, 1.17, 2.37], [0.57, 6.23, 0.73], [7.55, 7.12, 7.33], [1.37, 3.72, 8.85], [5.99, 0.84, 5.37], [1.64, 8.79, 10.63], [9.11, 0.8, 4.98], [2.5, 2.16, 2.29], [10.56, 4.55, 10.55], [6.19, 11.02, 10.75], [8.66, 9.68, 9.6], [2.51, 6.15, 9.74], [10.11, 8.35, 6.6], [9.31, 6.52, 0.92], [4.24, 11.11, 8.13], [8.67, 0.44, 1.37], [5.19, 3.62, 0.19], [7.98, 3.59, 9.45], [6.27, 10.44, 2.38], [1.5, 10.91, 8.91], [1.44, 8.48, 4.46], [10.24, 10.3, 3.38], [7.95, 2.6, 6.54], [6.07, 8.95, 8.93], [9.33, 7.28, 3.87], [5.0, 1.26, 1.33]]}}, "density": {"method": "The volume that VASP's r²SCAN+rVV10 gave after the learned potential's quench.", "known_error": "It was 4% from the measured density (root mean square) in 45 oxide glasses and dense films.", "g_per_cm3": 4.77}, "thermal_conductivity": {"method": "Calculated by the harmonic theory of Allen and Feldman, in r²SCAN+rVV10 without spin, by our plane-wave PAW DFT code. That relaxed the cell's atoms again at its volume, to 0.003 eV/Å, and found its force constants by perturbation theory, at 500 eV and Γ. They were interpolated to 4×4×4 wavevectors, with the long-ranged forces of the Born charges. A mode's diffusivity sums its couplings to the others by the heat flux, and we gave that sum's delta function a Gaussian's standard deviation of 1 meV, which is four spacings of the lower half of the modes. The modes have Bose–Einstein statistics, and the structure is frozen at every temperature. Anharmonicity, the long free paths of sound waves, any electrons' heat and a film's interfaces are left out.", "known_error": "It usually reads low, and it failed its check on films. For about 55 bulk oxide glasses at room temperature, it gave a median 0.8 of the measured value, and 0.65 to 1.1 for eight in ten. About a quarter of those were measured as diffusivities, which we multiplied by our own heat capacities. For 19 oxide and nitride films the median was 0.8 too, but that range was 0.5 to 1.6, and it predicted the changes between one laboratory's films no better than assuming none. In–Zn and In–Ga–Zn oxides read 0.45 to 0.75, and no oxide of Hf or Zr could be checked. Other temperatures are nearly unchecked, and the cold values can be much lower still, as Si₃N₄'s was at 100 K.", "at_300_k_w_per_m_k": 0.72, "along_x_y_and_z_at_300_k_w_per_m_k": [0.636, 0.81, 0.713], "by_temperature_w_per_m_k": {"100 K": 0.378, "150 K": 0.508, "200 K": 0.6, "250 K": 0.669, "300 K": 0.72, "400 K": 0.786, "500 K": 0.825, "600 K": 0.849}}, "dielectric_response": {"method": "Perturbation theory in r²SCAN+rVV10 by our DFT code, on a shifted 2×2×2 mesh, with the ions' part from the harmonic modes at Γ. One soft mode can dominate that part in a cell.", "known_error": "These weren't themselves checked against measurements. In 356 oxide cells both constants were a median 2% above those of a method in VASP, whose static constant erred by about 25% against measured oxides. That one was 1.6 to 1.8 times too high for five of nine films with much La or Zr, and only 0.4 to 0.6 of the four highest measured constants, those of Nb₂O₅, SrTa₂O₆, LaLuO₃ and a bismuth borate.", "electronic_dielectric_constant": 4.31, "static_dielectric_constant": 22.7, "mean_born_charges_e": {"La": 4.58, "Nb": 5.82, "O": -2.44}}, "run_times": ["r²SCAN+rVV10 relaxation, perturbation theory with a field and Allen–Feldman sums in our DFT code (98 atoms): 634 s on 16 vCPUs (AMD EPYC)."]}